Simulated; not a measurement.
{"formula": "La6Sn2CO", "space_group": "Fm-3m", "property": "plasma frequency and Fermi velocity", "method": {"name": "r²SCAN", "program": "The DFT code and BoltzTraP2 26.3.1", "known_error": "In our tests on 28 metals, its plasma frequencies missed the measured ones by 13% in the median and were mostly too high, most of all in the magnets Fe and FeSn, at 1.7 and 2.6 times the measured."}, "notes": ["BoltzTraP2 interpolated the bands from 3276 irreducible k-points. The sums over the Fermi surface are at 300 K, without spin–orbit coupling. The plasma frequency is Drude's, unscreened. All electrons are taken to have one mean free path λ, which isn't calculated. Correlations that make electrons heavier are left out."], "structure": {"cell": {"a": 10.278}, "sites": [["La", "24e", 0.2484, 0, 0], ["Sn", "8c", 0.25, 0.25, 0.25], ["C", "4a", 0, 0, 0], ["O", "4b", 0.5, 0.5, 0.5]], "relaxed_in": "r²SCAN", "starting_structure": "a calculated one from the Alexandria database"}, "values": {"plasma_frequency_eV": 3.37, "rms_fermi_velocity_1e5_m_per_s": 4.47, "resistivity_times_mean_free_path_1e-16_ohm_m2": 20.1}, "ground_state": {"method": "r²SCAN", "program": "dft", "energy_above_hull_meV_per_atom": 0, "magnetic_order": "none"}, "notes_on_the_results": {"notes": ["On their own k-mesh, these sums have 0.59 states per eV and atom at the Fermi level."]}, "run_times": {"this_property": ["r²SCAN single point with band energies, 2 runs (10 atoms, 6×6×6 k-mesh): 15 s (bands at 20 k-points) and 19 s (bands at 35 k-points) on 4 vCPUs (AMD EPYC).", "r²SCAN single point with band energies, 12 runs (10 atoms, 6×6×6 k-mesh): from 15 s (bands at 84 k-points) to 70 s (bands at 1,638 k-points) on 16 vCPUs (AMD EPYC), summing to 6.9 min.", "BoltzTraP2, band interpolation and Boltzmann transport, 6 runs (10 atoms, 5 bands): from 3 s (20 irreducible k-points) to 25 s (1,240 irreducible k-points) on 4 vCPUs (AMD EPYC), summing to 48 s.", "BoltzTraP2, band interpolation and Boltzmann transport (10 atoms, 5 bands, 3,276 irreducible k-points): 2.0 min on 32 vCPUs (Intel Xeon).", "Together these used 3.0 vCPU-hours."]}}